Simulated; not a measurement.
{"formula": "Rb2MoOBr5", "space_group": "I4mm", "property": "effective masses", "method": {"name": "r²SCAN+U+rVV10 without spin–orbit coupling or phonons, as the bare bands' conductivity masses, averaged over each edge's carriers at 300 K", "program": "The DFT code and BoltzTraP2 26.3.1"}, "notes": ["A carrier's mass is the harmonic mean over directions.", "The distance to the next band is the least at one k-point, among the states within 0.1 eV of the edge.", "The masses are averaged over magnetic domains.", "The moments are held in their order, which a real crystal may have lost at 300 K. Another order, even of nearly the same energy, can halve or double a heavy mass.", "These masses can depend strongly on the U, and with the same U two codes differed by a quarter in one of our tests. Real carriers in such a crystal may hop as small polarons, which are left out.", "The remaining notes are on the crystal's structure and ground state.", "r²SCAN+U+rVV10 can choose the wrong magnetic order, or give one to a crystal that really has none.", "A U can give moments to a compound with one d electron that really has none, as it does the metal SrVO₃, and VO₂, whose ions really pair."], "caution": "Some of these results are doubtful; see the notes after them.", "values": {"electron_mass_mₑ": 5.2, "electron_masses_by_direction_mₑ": {"in the ab plane": 6.7, "along c": 3.6}, "electron_density_of_states_mass_mₑ": 5.3, "effective_density_of_conduction_states_at_300_K_per_cm3": 3e+20, "distance_to_the_next_conduction_band_of_its_spin_eV": 0.0, "hole_mass_mₑ": 1.3, "hole_masses_by_direction_mₑ": {"in the ab plane": 1.7, "along c": 0.89}, "hole_density_of_states_mass_mₑ": 3.4, "effective_density_of_valence_states_at_300_K_per_cm3": 1.6e+20, "distance_to_the_next_valence_band_of_its_spin_eV": 0.0}, "structure": {"cell": {"a": 7.427, "c": 9.984}, "sites": [["Rb", "4b", 0, 0.5, 0], ["Mo", "2a", 0, 0, 0.2273], ["O", "2a", 0, 0, 0.0592], ["Br", "2a", 0, 0, 0.4983], ["Br", "8c", 0.2436, 0.2436, 0.2505]], "relaxed_in": "r²SCAN+U+rVV10 (U = 2.7 eV on Mo)", "starting_structure": "a guess, made by putting other elements into another crystal's structure, and relaxing or resizing it with learned potentials"}, "ground_state": {"method": "r²SCAN+U+rVV10", "program": "dft", "energy_above_hull_meV_per_atom": 13, "magnetic_order": "antiferromagnetic"}, "notes_on_the_results": {"notes": ["Two bands of one spin meet at the valence top, to within 5 meV.", "HSE06 puts a band edge in another valley, so the masses may differ from these.", "The magnetic cell is twice as large as the crystal's primitive cell. That folds the bands, so the next band can be the same one, brought from another wavevector.", "The remaining notes are on the crystal's structure and ground state.", "The gap in r²SCAN+U+rVV10 may be too narrow, but a U on Mo or W can also open a gap in a crystal that is really a metal."], "on_the_method": {"known_error": "We have no test on magnets or on bands as narrow as its electrons', whose masses depend strongly on the functional and the U, and whose real carriers often hop as small polarons."}}, "run_times": {"this_property": ["r²SCAN+U+rVV10 single point with band energies, 7 runs (18 atoms, 72 k-points, spin-polarised): from 19 s (bands at 27 k-points) to 2.1 min (bands at 320 k-points) on 16 vCPUs (AMD EPYC), summing to 7.6 min.", "BoltzTraP2, band interpolation and Boltzmann transport (18 atoms, 14 bands, 433 irreducible k-points): 12 s on 4 vCPUs (Intel Xeon).", "Together these used 2.0 vCPU-hours."]}}